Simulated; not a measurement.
{"formula": "NaLiScF5", "space_group": "C2/c", "property": "relaxed structure and formation energy", "method": {"name": "r²SCAN", "program": "dft", "known_error": "On oxides and halides in our tests, it missed measured formation enthalpies by 0.07 eV per atom and volumes by 1% on average. Its competing phases and elements may have used any of our builds. Put on one zero, their energies agreed within 0.13 meV per atom in nine of ten, but about one magnetic run in fifty ended in another state."}, "notes": ["A learned potential took the relaxation's first steps, and DFT finished it. No distortion of lower symmetry was looked for, except any that an order of spins or orbitals brings, so the crystal may be unstable against one.", "The hull is built from a list of measured and predicted phases of these elements, in the same method. Most of those were relaxed by a learned potential and then loosely by DFT, which in a few left the potential's cell as it was.", "In our tests the cohesive energies of 22 transition metals missed by 0.4 eV per atom on average, and a compound carries its elements' errors in proportion.", "A label such as F1 counts that element's sites, in the structure's order.", "The formation energy is relative to bcc Na, bcc Li, hcp Sc (ferromagnetic in r²SCAN, unlike the real metal; the moments lower that metal by about 40 meV per Sc atom) and F₂ molecules.", "Our list of phases has no other structure of this formula, so none was compared.", "The gap of a halide in r²SCAN is typically 25 to 35% too narrow, by our tests."], "values": {"formation_energy_eV_per_atom": -3.666, "energy_above_hull_meV_per_atom": 26, "cohesive_energy_eV_per_atom": 5.05, "band_gap_eV": 7.46, "gap_is_direct": true, "least_direct_gap_eV": 7.46, "density_g_per_cm3": 2.69, "volume_Å3_per_atom": 13.11, "magnetic_order": "none", "dimensions_of_bonding": 3, "is_polar": false, "nearest_neighbours_Å": {"Li–F": 1.84, "Sc–F": 2.0, "Na–F": 2.32}, "neighbours": {"Na": "7 F (5 at 2.32 to 2.41 and 2 at 3.01 Å) [2 more F at 3.23 Å]", "Li": "4 F at 1.84 Å [LiF₄ tetrahedron, angles 101 to 117°]", "Sc": "6 F (4 at 2.00 and 2 at 2.05 Å) [ScF₆ octahedron, angles 86 to 94°]", "F1": "2 Sc at 2.05 Å (133° apart) and 1 Na at 2.38 Å", "F2": "1 Li at 1.84 Å, 1 Sc at 2.00 Å and 2 Na at 2.32 and 3.01 Å", "F3": "1 Li at 1.84 Å, 1 Sc at 2.00 Å and 1 Na at 2.41 Å"}, "shortest_distances_of_other_pairs_Å": {"Na–Li": 3.11, "Na–Sc": 3.39, "Li–Sc": 3.44, "Sc–Sc": 3.76}, "lowest_mixture_of_other_formulas": [{"formula": "NaScF4", "space_group": "P3_1", "share_of_atoms": 0.75, "formation_energy_eV_per_atom": -3.865}, {"formula": "LiF", "space_group": "Fm-3m", "share_of_atoms": 0.25, "formation_energy_eV_per_atom": -3.171, "structure_is_from": "the Materials Project"}], "energy_above_that_mixture_meV_per_atom": 26}, "structure": {"cell": {"a": 6.59, "b": 9.185, "c": 7.523, "beta": 112.89}, "sites": [["Na", "4e", 0, 0.3483, 0.25], ["Li", "4e", 0, 0.6864, 0.25], ["Sc", "4a", 0, 0, 0], ["F", "4e", 0, 0.089, 0.25], ["F", "8f", 0.1231, 0.1899, 0.6278], ["F", "8f", 0.1869, 0.4401, 0.9273]], "relaxed_in": "r²SCAN", "before_relaxation": {"source": "a calculated one from the Alexandria database", "space_group": "C2/c", "cell": {"a": 6.72, "b": 9.36, "c": 7.677, "beta": 113.29}, "sites": [["Na", "4e", 0, 0.3449, 0.25], ["Li", "4e", 0, 0.687, 0.25], ["Sc", "4a", 0, 0, 0], ["F", "4e", 0, 0.085, 0.25], ["F", "8f", 0.1191, 0.1896, 0.6235], ["F", "8f", 0.1886, 0.4417, 0.9239]]}}, "notes_on_the_results": {"notes": ["Through its 7 F, Na shares edges with 2 Na, 1 Li and 4 Sc, and corners with 4 Li. Through its 4 F, Li shares an edge with 1 Na, and corners with 4 Na and 4 Sc. Through its 6 F, Sc shares edges with 4 Na, and corners with 4 Li and 2 Sc (Sc–F–Sc 133°).", "No moments survive from a start with parallel spins.", "The band gap is direct, at Γ."]}, "run_times": {"relaxation_and_ground_state": ["The learned potential PET-MAD, first guess at the structure, which DFT may not use (16 atoms): 16 s on 4 vCPUs (AMD EPYC).", "r²SCAN single point (16 atoms, 45 k-points, spin-polarised): 16 s on 4 vCPUs (Intel Xeon).", "r²SCAN single point (16 atoms, 192 k-points): 14 s on 16 vCPUs (Intel Xeon).", "r²SCAN relaxation (16 atoms, 45 k-points, 5 steps): 12 s on 16 vCPUs (Intel Xeon).", "r²SCAN single point with band energies (16 atoms, 45 k-points, bands at 116 k-points): 9 s on 16 vCPUs (Intel Xeon).", "r²SCAN single point with band energies (16 atoms, 45 k-points, bands at 5 k-points): 7 s on 4 vCPUs (Intel Xeon).", "Together these used 12 vCPU-minutes."]}}